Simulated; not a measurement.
{"formula": "K2PdO2", "space_group": "Immm", "property": "Bader charges", "method": {"name": "r²SCAN, with Bader's analysis of the density", "program": "our DFT code", "known_error": "In our tests on over 100 crystals, our DFT code's and VASP's mean charges of an element differed by 0.01 e in the median, and by about 0.3 e at most, in perchlorates, where our DFT code's match a calculation with all the electrons."}, "notes": ["A Bader charge is not an oxidation state: in a salt it's usually smaller, and in an alloy it also counts how the atoms share the space.", "Our own script averages the atoms' charges, and gives any maximum of the density on a bond between two like atoms of a non-metal or metalloid to those atoms.", "The remaining notes are on the crystal's structure and ground state.", "In our tests on compounds of Rh, Ir, Pd, Pt or Au with oxygen or a halogen, the gap in r²SCAN was typically 30 to 50% narrower than HSE06's, which may itself be too wide."], "structure": {"cell": {"a": 3.133, "b": 6.045, "c": 8.5}, "sites": [["K", "4i", 0, 0, 0.3245], ["Pd", "2b", 0, 0.5, 0.5], ["O", "4g", 0, 0.2208, 0]], "relaxed_in": "r²SCAN", "starting_structure": "a calculated one from the Materials Project"}, "values": {"mean_charges_e": {"K": 0.8, "Pd": 0.67, "O": -1.13}, "mean_basin_volumes_Å3": {"K": 17.5, "Pd": 17.7, "O": 13.9}}, "ground_state": {"method": "r²SCAN", "program": "our DFT code", "energy_above_hull_meV_per_atom": 0, "magnetic_order": "none"}, "run_times": {"this_property": ["Our DFT code, r²SCAN single point with Bader charges (5 atoms, 576 k-points): 5 s on 4 vCPUs (AMD EPYC)."]}}